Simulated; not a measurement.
{"formula": "Sr4Nb2O9", "space_group": "P6_3/m", "property": "core-level shift in X-ray photoemission", "of": {"line": "O 1s", "reference": "IrO₂, in space group 136"}, "method": {"name": "r²SCAN without spin–orbit coupling, with a core electron taken out of one atom in a supercell of 120 atoms, and the valence electrons relaxed (ΔSCF). Our own script subtracts the reference crystal's result", "program": "VASP 6.6.1, with our DFT code and pydefect 0.10.1 for a charged supercell's images", "known_error": "In our tests on 16 lines of oxides with a gap, 11 shifts were 0.4 to 1.5 eV above the measured ones, by 1.1 on average, and the others, which were Ti's and those of the narrow-gap Bi₂O₂Se, were up to 0.8 below them."}, "notes": ["The hole leaves the supercell charged. The screening part includes a correction of +0.44 eV for its periodic images, with the electrons' permittivity of 3.3 to 3.7 that our DFT code gives in r²SCAN.", "Counted from the valence band's top, as the known error's measurements of such crystals are too, a shift tells as much of that top as of the atom's charge. Counted from the Fermi level, as most spectra are, the line would lie higher by up to that top's real distance from the conduction band. The top is r²SCAN's, whose error differs between kinds of state, so a small shift between two crystals with unlike tops may be the functional's.", "The sites of O are numbered as the structure lists them, and a value without a site is the mean over its atoms.", "A positive shift is a higher binding energy than the reference's. The initial-state part is from the level's depth in the ground state, and the screening part is positive where the hole is screened less well than in the reference. Satellites, vibrations and surfaces are left out.", "The level's depth is from the crystal's own cell, and the screening part from two runs of the supercell with the same settings, with the hole and without. There the hole's atom is a species of its own, and the others may have softer PAW files.", "The reference was calculated at its measured structure.", "The remaining notes are on the crystal's structure and ground state.", "In a wide-gap oxide of Ti, V, Nb, Ta, Mo or W, the gap in r²SCAN is typically 0 to 15% below the measured edge of absorption, by our tests."], "structure": {"cell": {"a": 5.883, "c": 15.692}, "sites": [["Sr", "2a", 0, 0, 0.25], ["Sr", "2b", 0, 0, 0], ["Sr", "4f", "1/3", "2/3", 0.1389], ["Nb", "4f", "1/3", "2/3", 0.6542], ["O", "6h", 0.448, 0.0374, 0.25], ["O", "12i", 0.0826, 0.3501, 0.6032]], "relaxed_in": "r²SCAN", "starting_structure": "a calculated one from the Materials Project"}, "values": {"binding_energy_from_the_valence_band_top_eV": 527.66, "binding_energy_shift_eV": -2.34, "initial_state_part_eV": -3.85, "screening_part_eV": 1.51, "binding_energy_from_the_valence_band_top_by_site_eV": {"O1": 527.48, "O2": 527.75}, "binding_energy_shift_by_site_eV": {"O1": -2.52, "O2": -2.25}, "initial_state_part_by_site_eV": {"O1": -4.07, "O2": -3.75}, "screening_part_by_site_eV": {"O1": 1.54, "O2": 1.5}, "counted_from": "the valence band's top", "reference_counted_from": "the Fermi level"}, "ground_state": {"method": "r²SCAN", "program": "our DFT code", "energy_above_hull_meV_per_atom": 0, "magnetic_order": "none"}, "notes_on_the_results": {"notes": ["The remaining notes are on the crystal's structure and ground state.", "The crystal's relaxation began in space group P-1 with 30 atoms in the primitive cell, and ended within 0.03 Å of the higher symmetry of space group P6_3/m."]}, "run_times": {"this_property": ["Our DFT code, r²SCAN DFPT permittivity and Born charges with their ground state (30 atoms, 24 k-points, further k-points of its own for the field's response): 42 s on 16 vCPUs (AMD EPYC).", "pydefect, image-charge correction: 1 s on 4 vCPUs (Intel Xeon).", "Its runs, timed or not, include those on its reference."]}}